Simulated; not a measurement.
{"formula": "LaP", "space_group": "Fm-3m", "property": "point defect", "of": {"defect": "C on P's site"}, "method": {"name": "r²SCAN+rVV10 supercell at one k-point, searched from several starting structures in PBEsol, corrected for its size, and set against HSE06's band edges", "program": "VASP 6.6.1, with our DFT code for the band edges and the permittivity, and pydefect 0.10.1 for the correction", "known_error": "Twenty-four acceptors' levels were 0.26 eV from measured ones on average, and mostly too deep; formation energies were 0.5 eV off for Schottky and Frenkel pairs, nearly all in halides, and a like calculation of neutral oxygen vacancies was 0.8 eV off; those tests had no host whose gap r²SCAN closes."}, "caution": "Some of these results are doubtful; see the notes after them.", "values": {"host_band_gap_eV": 0.13, "stable_charges": [0], "further_charges_may_be_stable": true, "transition_levels": [], "formation_energy_with_fermi_level_at_valence_band_top_eV": {"+3": 1.83, "+2": 1.85, "0": 1.78, "-1": 2.06}, "formation_energy_with_fermi_level_in_mid_gap_eV": 1.78, "growth_for_these_energies": {"favours_the_defect": "most", "chemical_potentials_from_elements_at_0_K_eV": {"C": -0.39, "P": -3.41}, "in_equilibrium_with": ["solid La₂CP from the Materials Project"]}, "unpaired_electrons": {"0": 1}}, "structure": {"cell": {"a": 6.05}, "sites": [["La", "4a", 0, 0, 0], ["P", "4b", 0.5, 0.5, 0.5]], "relaxed_in": "r²SCAN+rVV10", "starting_structure": "a measured one from the Crystallography Open Database"}, "ground_state": {"method": "r²SCAN+rVV10", "program": "our DFT code", "energy_above_hull_meV_per_atom": 0, "magnetic_order": "none"}, "notes_on_the_results": {"notes": ["Charges from +3 to −1 were calculated, in a supercell of 54 atoms whose images lie 12.8 Å apart. There, at one mean-value k-point, away from Γ, VASP relaxed 15 defect structures with PBEsol, and then, with r²SCAN+rVV10, the best at each charge that the defect held. A relaxation stops, often at its first step in the second functional, once it is predicted to gain under 4 meV more in the first or 8 meV in the second, and that gain is counted. One that runs out of steps may have up to 50 meV left. The size correction (after Kumagai and Oba) uses a static permittivity of 58. Across a direct gap of only 0.32 eV that permittivity may be too large, and so the correction too small. It may also be unconverged.", "Aligned by the mean electrostatic potential, HSE06's valence-band top lies 0.11 eV below r²SCAN+rVV10's, and its conduction-band bottom 0.03 eV below r²SCAN+rVV10's, whose gap is 0.05 eV with the supercell's settings. Unless it is said below, a deep level stays put while those edges move, so its depth changes by that edge's shift.", "The defect is neutral at every Fermi level, with no level in the gap. No positive state was found to be stable in the gap (though the crossing (+3/0) lies only 0.02 eV inside the valence band). No negative state was found to be stable in the gap (though the crossing (0/−1) lies only 0.15 eV inside the conduction band).", "At a charge of 0, with one unpaired electron and 68% of the atoms' spin on one C, it has 6 La at 2.65 to 3.11 Å, where P had 6 La at 3.03 Å.", "At a charge of +3 it or the atoms near it can rearrange, but the best such structure that was found misses being stable by 0.05 eV where it comes nearest: it has 1 P at 1.73 Å and 2 La at 2.44 Å, where P had 6 La at 3.03 Å (of which 4 La are now 3.71 to 5.19 Å away), and lies 2.4 Å off the site.", "Much of the conduction-band bottom lies on La, whose 4f levels r²SCAN+rVV10 misplaces, so the defect's levels are less sure than usual. Not every starting structure settled in the search for a distortion that traps a hole at a charge of −1, so a lower state at a charge of 0 may have been missed.", "These further numbers aren't settled. At a charge of 0 the search for a trapped hole found one that is bound by 0.08 eV, but its atoms hadn't come to rest.", "In our runs such a defect very seldom keeps an odd electron at every Fermi level, so another stable charge and its level may well have been missed. Only the nearest neighbours are listed, so longer bonds may be left out.", "The remaining notes are on the crystal's structure and ground state.", "The ground state's bands, in r²SCAN+rVV10, touch or overlap only slightly, and that functional can close a real gap."]}, "run_times": {"this_property": ["Our DFT code, r²SCAN single point, 2 runs (2 atoms): 4 s (6×6×6 k-mesh) and 7 s (16×16×16 k-mesh) on 4 vCPUs (AMD EPYC).", "Our DFT code, r²SCAN single point with band energies, 4 runs (2 atoms): from 4 s (9×9×9 k-mesh, bands at 3 k-points) to 6 s (9×9×9 k-mesh, bands at 132 k-points) on 4 vCPUs (AMD EPYC), summing to 20 s.", "Our DFT code, HSE06 single point with band energies, 4 runs (2 atoms, 7×7×7 k-mesh): from 13 s (bands at 2 k-points) to 34 s (bands at 6 k-points) on 16 vCPUs (AMD EPYC), summing to 84 s.", "Our DFT code, r²SCAN DFPT Γ-point phonons, permittivity and Born charges with their ground state (2 atoms, 9×9×9 k-mesh, 14×14×14 k-mesh for the density and further k-points of its own for the field's response): 19 s on 4 vCPUs (AMD EPYC).", "pydefect, finite-size charge corrections, 20 runs: 2 to 3 s each on 4 vCPUs, summing to 43 s.", "Its runs, timed or not, include those on the perfect crystal, and any on an element, but not those behind its hull of competing phases."]}}